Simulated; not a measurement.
{"formula": "CsCeAgS3", "space_group": "Cmcm", "property": "relaxed structure and formation energy", "method": {"name": "r²SCAN+rVV10", "program": "dft", "known_error": "On compounds with a large volume per atom in our tests, it missed measured formation enthalpies by 0.06 eV per atom and volumes by 1.7% on average. Its competing phases and elements may have used any of our builds. Put on one zero, their energies agreed within 0.13 meV per atom in nine of ten, but about one magnetic run in fifty ended in another state."}, "notes": ["A learned potential took the relaxation's first steps, and DFT finished it. No distortion of lower symmetry was looked for, except any that an order of spins or orbitals brings, so the crystal may be unstable against one.", "The hull is built from a list of measured and predicted phases of these elements, in the same method. Most of those were relaxed by a learned potential and then loosely by DFT, which in a few left the potential's cell as it was.", "In our tests the cohesive energies of 22 transition metals missed by 0.4 eV per atom on average, and a compound carries its elements' errors in proportion.", "A label such as S1 counts that element's sites, in the structure's order.", "The formation energy is relative to bcc Cs, fcc Ag, fcc Ce and orthorhombic S₈.", "Our list of phases has no other structure of this formula, so none was compared.", "r²SCAN leaves the 4f electron of trivalent Ce at the Fermi level, which can make an insulator a metal. A partly filled 4f shell has several states in r²SCAN, and a calculation can end in one that is up to 0.1 eV per atom above the lowest.", "r²SCAN+rVV10 puts Cu's and Ag's filled d levels too high, so such a compound's gap is typically 0.6 to 1.1 eV too narrow, and can close."], "caution": "Some of these results are doubtful; see the notes after them.", "values": {"formation_energy_eV_per_atom": -1.551, "energy_above_hull_meV_per_atom": 0, "cohesive_energy_eV_per_atom": 4.47, "band_gap_eV": 1.01, "gap_is_direct": true, "least_direct_gap_eV": 1.01, "density_g_per_cm3": 4.81, "volume_Å3_per_atom": 27.45, "magnetic_order": "none", "dimensions_of_bonding": 3, "is_polar": false, "nearest_neighbours_Å": {"Ag–S": 2.48, "Ce–S": 2.76, "Cs–S": 3.48}, "neighbours": {"Cs": "8 S (2 at 3.48, 2 at 3.59 and 4 at 3.70 Å)", "Ag": "4 S (2 at 2.48 and 2 at 2.55 Å) and 4 Ce at 3.42 Å [AgS₄ tetrahedron, angles 105 to 126°]", "Ce": "6 S (4 at 2.76 and 2 at 2.77 Å) and 4 Ag at 3.42 Å [CeS₆ octahedron, angles 82 to 98°]", "S1": "2 Ag at 2.55 Å, 2 Ce at 2.77 Å and 2 Cs at 3.48 Å", "S2": "1 Ag at 2.48 Å, 2 Ce at 2.76 Å and 3 Cs (1 at 3.59 and 2 at 3.70 Å)"}, "shortest_distances_of_other_pairs_Å": {"Cs–Ag": 3.85}, "lowest_mixture_of_other_formulas": [{"formula": "CsAg3S2", "space_group": "C2/m", "share_of_atoms": 0.333, "formation_energy_eV_per_atom": -0.513, "structure_is_from": "the Materials Project"}, {"formula": "CsCeS2", "space_group": "P6_3/mmc", "share_of_atoms": 0.318, "formation_energy_eV_per_atom": -2.132, "structure_is_by_analogy": true}, {"formula": "CsCe2S6", "space_group": "Amm2", "share_of_atoms": 0.286, "formation_energy_eV_per_atom": -1.72, "structure_is_by_analogy": true}, {"formula": "Ce3S5", "space_group": "Pnma", "share_of_atoms": 0.064, "formation_energy_eV_per_atom": -2.321, "structure_is_by_analogy": true}], "energy_above_that_mixture_meV_per_atom": -65}, "structure": {"cell": {"a": 4.149, "b": 15.026, "c": 10.567}, "sites": [["Cs", "4c", 0, 0.2589, 0.25], ["Ag", "4c", 0, 0.5428, 0.25], ["Ce", "4a", 0, 0, 0], ["S", "4c", 0, 0.9446, 0.25], ["S", "8f", 0, 0.3824, 0.5408]], "relaxed_in": "r²SCAN+rVV10", "before_relaxation": {"source": "a calculated one, made by putting other elements into a structure from the Materials Project or the Crystallography Open Database and relaxing it with the learned potential PET-OMat", "space_group": "Cmcm", "cell": {"a": 4.202, "b": 15.46, "c": 10.67}, "sites": [["Cs", "4c", 0, 0.2612, 0.25], ["Ag", "4c", 0, 0.5416, 0.25], ["Ce", "4a", 0, 0, 0], ["S", "4c", 0, 0.9463, 0.25], ["S", "8f", 0, 0.3865, 0.5409]]}}, "notes_on_the_results": {"notes": ["Through its 4 S, Ag shares edges with 4 Ce, and corners with 2 Ag (Ag–S–Ag 109°). Through its 6 S, Ce shares edges with 4 Ag and 2 Ce, and corners with 2 Ce (Ce–S–Ce 145°). That count leaves out Cs.", "The relaxed crystal is itself among the listed phases, one built by analogy with a form of CsAgUS₃.", "No moments survive from a start with parallel spins.", "The band gap is direct, at a point near k = (0, 0.98, 0.22). The conduction bands are as low at the zone-boundary point k = (0, 1, 0), to within 0.01 eV. Here k is in the reciprocal axes of the conventional cell.", "Its Ce comes out tetravalent, with no moment, which is doubtful in a compound without N, O, F or Cl: in our tests Ce was trivalent in all 30 such compounds that had a gap and a measured structure, though most of their formulas ask for that. So the real crystal, if it exists, may have moments on Ce, and then a narrower gap or none, whatever the method's usual error."]}, "run_times": {"relaxation_and_ground_state": ["The learned potential PET-MAD, first guess at the structure, which DFT may not use (12 atoms): 12 s on 4 vCPUs (AMD EPYC).", "r²SCAN+rVV10 single point, 2 runs (12 atoms): 22 s (120 k-points) and 29 s (48 k-points, spin-polarised) on 4 vCPUs (Intel Xeon).", "r²SCAN+rVV10 relaxation (12 atoms, 81 k-points, 5 steps): 14 s on 16 vCPUs (AMD EPYC).", "r²SCAN+rVV10 single point with band energies, 2 runs (12 atoms, 48 k-points): 9 s (bands at 33 k-points) and 14 s (bands at 53 k-points) on 16 vCPUs (Intel Xeon).", "r²SCAN+rVV10 single point with band energies (12 atoms, 48 k-points, bands at 28 k-points): 38 s on 4 vCPUs (Intel Xeon).", "Together these used 17 vCPU-minutes."]}}